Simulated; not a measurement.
{"formula": "NbV4In", "space_group": "F-43m", "property": "magnetic ground state among collinear orders", "method": {"name": "r²SCAN", "program": "dft", "known_error": "On metals of V to Ni other than oxides and halides in our tests, it told rightly whether a magnet has a net moment or is an antiferromagnet in 82 of 96, made strong magnets' net moments 14% too large on average, and gave moments to 13 of 22 that have no magnetic order. Its competing phases and elements may have used any of our builds. Put on one zero, their energies agreed within 0.13 meV per atom in nine of ten, but about one magnetic run in fifty ended in another state."}, "notes": ["The moments are spins alone, and a site's is that within a sphere whose radius is about 0.4 of its atom's shortest bond.", "Plain r²SCAN's moments in the antiferromagnetic metals that we tested were about right where the measured ones are large, but 1 to 2 μB too high where those are about 2 μB or less. Plain r²SCAN also gives moments, small or large, to many metals that have no magnetic order."], "caution": "Some of these results are doubtful; see the notes after them.", "structure": {"cell": {"a": 7.172}, "sites": [["Nb", "4a", 0, 0, 0], ["V", "16e", 0.6284, 0.6284, 0.6284], ["In", "4c", 0.25, 0.25, 0.25]], "relaxed_in": "r²SCAN", "starting_structure": "a calculated one from the Alexandria database"}, "values": {"magnetic_order": "antiferromagnetic", "kind_of_order_is_decided_in_this_method": false, "net_moment_μB_per_formula_unit": 0.0, "site_moments_μB": {"V": [0.32, -0.32]}, "list_of_orders": [{"order": "parallel spins on V (0.3 μB on only 1/4 of the V)", "energy_meV_per_magnetic_atom": -0.1}, {"order": "no moments", "energy_meV_per_magnetic_atom": 0}]}, "ground_state": {"method": "r²SCAN", "program": "dft", "energy_above_hull_meV_per_atom": 126}, "notes_on_the_results": {"notes": ["By their coarse meshes of k-points, the list's energies can be several meV off.", "The magnetic order is undecided, since the lowest states are too close to rank with confidence. The values are for one of them. Spins are opposed in 2/3 of the V–V pairs at 2.47 Å and in 2/3 at 2.60 Å. The spins form alternating (100) layers, 1.8 Å apart. DFT often gives a metal weak moments that the real one lacks, so this one's may not be real.", "This is the lowest state found from eight collinear starts. The list's distances and energies, per V, are from rougher runs with fewer k-points, on the structure relaxed from parallel spins. With the full k-points, and relaxed only where that promised a gain, this state lies 0.2 meV per V below the state whose large V spins are parallel. Relaxing this order promised next to no gain, so its structure is the one to which the parallel start relaxed."]}}